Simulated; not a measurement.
{"layers_of": "(CH3)3CN", "formula": "C4H9N", "series": "Only the coverage changes.", "face": "β-Mo₂N(001)", "about": "Part of a network of reactions for the thermal atomic layer deposition of Mo2N on itself. The slab was cut from the crystal at rev-vdW-DF2's lattice (a = 4.244, c = 7.987 Å), and is 10.3 Å thick, with its lowest 67% of atoms held and Mo and N outermost. In rev-vdW-DF2 it had the lowest surface energy of 12 endings with the film's own formula, of 8 low-index faces that aren't polar, each in its smallest cell. In rev-vdW-DF2's tests of this slab with Cl, CO and an adatom, a finer k-mesh than the energies' moved an energy of adsorption by up to 0.03 eV (1.3%), a wider cell (where the site was the same) by 0.01 eV (0.4%), and more held layers by 0.01 eV (0.6%), where the percentages are of those energies' mean size. In rev-vdW-DF2 3.5% of the bulk crystal's phonon modes are imaginary, down to 125i cm⁻¹, so it may distort, though this slab didn't. By that functional's static energies this ending would take up more N wherever the film is stable, so a lone fragment here binds to a face that would probably be partly covered. Vibrations are taken on a rigid slab, so by the reduced mass the stretch of a bond to one of its N, other than H's, can be a quarter or more too low. The film is taken to be this form of the crystal, though it may grow in another, or be amorphous.", "method": "Plane-wave PAW DFT in our DFT code. rev-vdW-DF2 made the structures and vibrations, from starts that learned potentials proposed, and r²SCAN+rVV10, optB88-vdW and RPBE are single points on those structures. optB88-vdW is close kin to rev-vdW-DF2, so their agreement shows little. RPBE has no dispersion, so it binds large fragments too weakly, to the slab and to each other. A star marks what is adsorbed. Energies are electronic, with no zero-point energy unless they say so. PET-MAD ran with D3 dispersion. The slab is Mo108N54, with its lowest 108 atoms held, in a cell of 1.62 nm² by 30 Å, with a dipole correction. Its k-mesh is 2×2 shifted for structures and 2×2 shifted for energies, which are extrapolated from a Gaussian smearing of 0.2 eV. Each energy had a search for lower electronic states. rev-vdW-DF2's also tested for a magnet, and the other methods have spin only where it found one. Each layer is the lowest that was found with every copy whole and touching the slab, and with no atom of the slab over about 1.8 Å from its site. It has to repeat with the cell, so an order that doesn't fit is missed. Copies may not come within bonding distance, of about 1.25 single bonds, except by metal, Si or B atoms, or as bare P. Nothing here tests a layer against breaking up, or against a compound of the film. The cell holds only a few copies, and some counts can't pack evenly in it. So where the binding jumps, and by how much, depends on the cell as well as on the ligand. ", "known_errors": ["Against 9 binding energies of H, O and small molecules on Ru, Rh and Ir, derived from measurements, the mean absolute error was 0.33 eV (29% of the mean size) in rev-vdW-DF2, 0.49 (43%) in r²SCAN+rVV10, 0.33 (29%) in optB88-vdW and 0.29 (25%) in RPBE. In rev-vdW-DF2, all of them were too strong. RPBE's error is mostly that of NH₃ and two alkanes, which it binds too weakly or not at all. In rev-vdW-DF2, 7 differences between them of over 0.2 eV (0.61 on average) were 25% off, and 100% had the right sign. So rev-vdW-DF2 missed our pass mark (0.2 eV and 25%, with differences under 50% off and 85% right in sign). Trends between faces are barely tested. No measured case had a halogen, a precursor or a large ligand, or was on Mo or a compound.", "Against the 7 densest layers seen in vacuum on Ru and Rh, the mean absolute error was 0.10 of a layer (17% of the mean size) in rev-vdW-DF2, 0.14 (23%) in r²SCAN+rVV10, 0.10 (17%) in optB88-vdW and 0.08 (14%) in RPBE. Ours end where one more molecule binds by under 30 kT, partly at assumed temperatures, and Cl's and Br's were 56% and 31% too dense in rev-vdW-DF2, though slow sticking may limit the measured ones. Against 2 measured falls of binding with coverage on Ru, the mean absolute error was 0.18 eV (41% of the mean size) in rev-vdW-DF2, 0.15 (34%) in r²SCAN+rVV10, 0.18 (40%) in optB88-vdW and 0.07 (16%) in RPBE. So rev-vdW-DF2 met our pass mark (20% in the layers, and 0.2 eV and 50% in the falls). No measured case was of a large ligand, or on Mo or a compound.", "For 42 random fragments and faces, a search twice as long from another seed differed by 0.010 eV a copy on average over 216 counts (4% of their mean change with coverage), and 0.24 at worst, where no atom of the slab had moved by over 0.8 Å. Where one had, it was 0.037 eV a copy on average over 69 counts (11% of their mean change with coverage), and 0.23 at worst.", "In 54 random cases with no spin in the narrower cells, VASP's r²SCAN+rVV10 gave the changes in a copy's mean energy with coverage within 0.011 eV of this program's on average (2.4% of their mean size), and 0.05 eV at worst."], "search": "At each count the learned potential PET-MAD began 48 to 96 relaxations, of ordered and random arrangements and of changes to the lowest. Another learned potential also ranked the lowest, with short anneals. DFT relaxed up to 4 of each count, and a lower one may exist.", "reaction": "4 CH4(g) + NH3(g) → (CH3)3CN* + 5 H2(g)", "how_to_read": "A further copy's energy is the mean for those added since the row before. Structures have z from the clean slab's highest atom, and leave out H. Distances between copies leave out H.", "clean_face_in_rev-vdW-DF2": {"sides_Å": [[12.73, 0.0], [0.0, 12.73]], "repeats_of_its_smallest_cell": 9, "work_function_eV": 4.16, "highest_atoms_Å": "Mo 2.13 0.00 -2.16; Mo 2.13 4.24 -2.16; Mo 2.13 8.49 -2.16; Mo 6.38 0.00 -2.16; Mo 6.38 4.25 -2.17; Mo 6.38 8.49 -2.16; Mo 10.62 0.00 -2.16; Mo 10.62 4.24 -2.16; Mo 10.62 8.49 -2.16; N 12.74 0.00 -2.25; N 12.74 4.24 -2.25; N 12.74 8.49 -2.25; N 4.25 0.00 -2.25; N 4.26 4.24 -2.25; N 4.25 8.49 -2.25; N 8.50 0.00 -2.25; N 8.50 4.24 -2.25; N 8.50 8.49 -2.25; Mo 12.74 2.12 -2.05; Mo 12.74 6.37 -2.05; Mo 12.74 10.61 -2.05; Mo 4.25 2.12 -2.05; Mo 4.25 6.37 -2.05; Mo 4.25 10.61 -2.05; Mo 8.50 2.12 -2.05; Mo 8.50 6.37 -2.05; Mo 8.50 10.61 -2.05; Mo 2.13 2.12 -0.35; Mo 2.13 6.37 -0.34; Mo 2.13 10.61 -0.35; Mo 6.38 2.12 -0.34; Mo 6.38 6.37 -0.34; Mo 6.38 10.61 -0.35; Mo 10.62 2.12 -0.34; Mo 10.62 6.37 -0.35; Mo 10.62 10.61 -0.34; N 2.13 0.00 0.00; N 2.13 4.24 0.00; N 2.13 8.49 0.00; N 6.38 0.00 0.00; N 6.38 4.24 0.00; N 6.38 8.49 0.00; N 10.62 0.00 0.00; N 10.62 4.24 0.00; N 10.62 8.49 0.00; Mo 12.74 0.00 -0.26; Mo 12.74 4.24 -0.25; Mo 12.74 8.49 -0.26; Mo 4.25 0.00 -0.25; Mo 4.25 4.24 -0.26; Mo 4.25 8.49 -0.26; Mo 8.50 0.00 -0.26; Mo 8.50 4.24 -0.26; Mo 8.50 8.49 -0.25"}, "layers": [{"copies": 1, "per_nm²": 0.6, "each_further_copy_eV": {"rev-vdW-DF2": 1.35, "r²SCAN+rVV10": 1.68, "optB88-vdW": 1.25, "RPBE": 3.35, "range": "2.10 eV, 110% of their mean size (0.43 eV without RPBE)", "signs": "agree"}, "in_rev-vdW-DF2": {"copies_by_their_bonds": {"N to 4 Mo": 1}, "bonds_to_the_slab_Å": {"N–Mo": "2.25 to 2.35"}, "mean_bader_charge_e": -0.93, "work_function_eV": 3.84, "largest_move_of_a_slab_atom_Å": 0.17, "structure_Å": "C 7.05 10.41 2.89; C 8.50 10.63 2.41; C 9.39 9.53 2.98; C 8.99 12.00 2.90; N 8.54 10.60 0.91"}}, {"copies": 2, "per_nm²": 1.2, "each_further_copy_eV": {"rev-vdW-DF2": 1.37, "r²SCAN+rVV10": 1.67, "optB88-vdW": 1.26, "RPBE": 3.4, "range": "2.14 eV, 111% of their mean size (0.41 eV without RPBE)", "signs": "agree"}, "mean_of_all_copies_eV": {"rev-vdW-DF2": 1.36, "r²SCAN+rVV10": 1.68, "optB88-vdW": 1.26, "RPBE": 3.37}, "in_rev-vdW-DF2": {"copies_by_their_bonds": {"N to 4 Mo": 2}, "bonds_to_the_slab_Å": {"N–Mo": "2.22 to 2.45"}, "to_the_nearest_other_copy_Å": "4.60", "mean_bader_charge_e": -0.93, "work_function_eV": 3.61, "largest_move_of_a_slab_atom_Å": 0.19, "structure_Å": "C 0.83 5.16 2.98; C 0.06 6.37 2.42; C 0.69 7.67 2.95; C -1.40 6.30 2.88; N 0.12 6.36 0.92; C 7.68 11.81 2.98; C 8.44 10.61 2.42; C 7.82 9.31 2.95; C 9.91 10.68 2.88; N 8.39 10.62 0.92"}}, {"copies": 3, "per_nm²": 1.9, "each_further_copy_eV": {"rev-vdW-DF2": 1.45, "r²SCAN+rVV10": 1.74, "optB88-vdW": 1.33, "RPBE": 3.6, "range": "2.27 eV, 112% of their mean size (0.41 eV without RPBE)", "signs": "agree"}, "mean_of_all_copies_eV": {"rev-vdW-DF2": 1.39, "r²SCAN+rVV10": 1.7, "optB88-vdW": 1.28, "RPBE": 3.45}, "in_rev-vdW-DF2": {"copies_by_their_bonds": {"N to 4 Mo": 3}, "bonds_to_the_slab_Å": {"N–Mo": "2.22 to 2.47"}, "to_the_nearest_other_copy_Å": "3.85", "mean_bader_charge_e": -0.93, "work_function_eV": 3.45, "largest_move_of_a_slab_atom_Å": 0.21, "structure_Å": "C 2.86 6.57 2.89; C 4.31 6.35 2.43; C 4.81 4.99 2.94; C 5.19 7.47 3.01; N 4.37 6.38 0.94; C 11.35 2.33 2.89; C 12.80 2.11 2.43; C 13.67 3.23 3.01; C 13.30 0.75 2.94; N 12.85 2.14 0.94; C 7.10 10.81 2.89; C 8.55 10.60 2.43; C 9.43 11.72 3.01; C 9.06 9.24 2.94; N 8.61 10.62 0.94"}}, {"copies": 4, "per_nm²": 2.5, "each_further_copy_eV": {"rev-vdW-DF2": 2.31, "r²SCAN+rVV10": 2.55, "optB88-vdW": 2.12, "RPBE": 4.6, "range": "2.48 eV, 86% of their mean size (0.43 eV without RPBE)", "signs": "agree"}, "mean_of_all_copies_eV": {"rev-vdW-DF2": 1.62, "r²SCAN+rVV10": 1.91, "optB88-vdW": 1.49, "RPBE": 3.74}, "in_rev-vdW-DF2": {"copies_by_their_bonds": {"N to 4 Mo": 3, "N to 3 Mo": 1}, "bonds_to_the_slab_Å": {"N–Mo": "2.09 to 2.46"}, "to_the_nearest_other_copy_Å": "3.55 to 3.76", "mean_bader_charge_e": -0.93, "work_function_eV": 3.24, "largest_move_of_a_slab_atom_Å": 0.29, "structure_Å": "C 4.90 11.15 3.33; C 4.04 10.27 2.43; C 2.56 10.51 2.79; C 4.38 8.79 2.72; N 4.26 10.57 0.97; C 4.36 3.94 2.73; C 4.37 2.42 2.43; C 3.14 1.79 3.09; C 5.69 1.86 2.97; N 4.31 2.18 0.95; C 0.66 7.43 3.06; C -0.12 6.27 2.44; C 0.46 4.94 2.95; C -1.59 6.36 2.85; N 0.00 6.33 0.94; C 8.28 9.49 3.13; C 9.09 10.64 2.52; C 10.57 10.45 2.92; C 8.62 12.00 3.05; N 8.93 10.62 1.03"}}, {"copies": 5, "per_nm²": 3.1, "each_further_copy_eV": {"rev-vdW-DF2": 2.39, "r²SCAN+rVV10": 2.53, "optB88-vdW": 2.09, "RPBE": 4.53, "range": "2.44 eV, 85% of their mean size (0.44 eV without RPBE)", "signs": "agree"}, "mean_of_all_copies_eV": {"rev-vdW-DF2": 1.77, "r²SCAN+rVV10": 2.04, "optB88-vdW": 1.61, "RPBE": 3.9}, "in_rev-vdW-DF2": {"copies_by_their_bonds": {"N to 3 Mo": 3, "N to 1 Mo": 1, "N to 4 Mo": 1}, "bonds_to_the_slab_Å": {"N–Mo": "1.77 to 2.61"}, "to_the_nearest_other_copy_Å": "3.36 to 3.62", "mean_bader_charge_e": -0.87, "work_function_eV": 3.08, "largest_move_of_a_slab_atom_Å": 0.31, "structure_Å": "C 0.02 0.05 4.21; C -0.06 1.07 3.06; C -1.41 1.82 3.13; C 1.12 2.04 3.18; N 0.02 0.43 1.77; C 5.95 6.11 2.87; C 4.49 5.79 2.52; C 3.57 6.73 3.31; C 4.19 4.34 2.93; N 4.27 6.00 1.05; C 2.60 10.52 2.49; C 4.07 10.92 2.42; C 4.19 12.43 2.72; C 4.82 10.15 3.51; N 4.57 10.65 1.03; C 8.05 11.87 3.07; C 8.62 10.62 2.40; C 8.06 9.32 3.00; C 10.14 10.62 2.61; N 8.32 10.64 0.94; C 10.72 6.48 2.95; C 12.19 6.48 2.50; C 12.86 5.25 3.11; C 12.85 7.77 2.99; N 12.29 6.41 1.02"}}, {"copies": 6, "per_nm²": 3.7, "each_further_copy_eV": {"rev-vdW-DF2": 2.28, "r²SCAN+rVV10": 2.45, "optB88-vdW": 2.01, "RPBE": 4.38, "range": "2.37 eV, 85% of their mean size (0.44 eV without RPBE)", "signs": "agree"}, "mean_of_all_copies_eV": {"rev-vdW-DF2": 1.86, "r²SCAN+rVV10": 2.11, "optB88-vdW": 1.68, "RPBE": 3.98}, "in_rev-vdW-DF2": {"copies_by_their_bonds": {"N to 4 Mo": 3, "N to 1 Mo": 3}, "bonds_to_the_slab_Å": {"N–Mo": "1.77 to 2.60"}, "to_the_nearest_other_copy_Å": "3.39 to 3.40", "mean_bader_charge_e": -0.78, "work_function_eV": 3.08, "largest_move_of_a_slab_atom_Å": 0.36, "structure_Å": "C 0.92 0.66 2.76; C 0.19 1.96 2.38; C 0.88 3.17 3.01; C -1.26 1.87 2.85; N 0.21 2.09 0.89; C 9.41 9.15 2.76; C 8.68 10.45 2.38; C 9.37 11.66 3.01; C 7.23 10.35 2.84; N 8.70 10.58 0.89; C 5.16 4.91 2.76; C 4.44 6.20 2.38; C 5.12 7.42 3.01; C 2.99 6.11 2.84; N 4.46 6.33 0.89; C 8.76 3.57 3.98; C 8.97 4.87 3.19; C 10.44 5.31 3.12; C 8.19 5.98 3.92; N 8.53 4.68 1.82; C 0.27 7.81 3.97; C 0.48 9.11 3.19; C 1.96 9.55 3.12; C -0.29 10.22 3.92; N 0.05 8.92 1.82; C 3.95 1.74 3.92; C 4.73 0.63 3.19; C 6.20 1.07 3.12; C 4.52 -0.68 3.97; N 4.29 0.43 1.82"}}, {"copies": 7, "per_nm²": 4.3, "each_further_copy_eV": {"rev-vdW-DF2": 5.18, "r²SCAN+rVV10": 5.14, "optB88-vdW": 4.99, "RPBE": 8.42, "range": "3.43 eV, 58% of their mean size (0.19 eV without RPBE)", "signs": "agree"}, "mean_of_all_copies_eV": {"rev-vdW-DF2": 2.33, "r²SCAN+rVV10": 2.54, "optB88-vdW": 2.15, "RPBE": 4.61}, "in_rev-vdW-DF2": {"copies_by_their_bonds": {"N to 1 Mo": 4, "N to 4 Mo": 2, "H to 1 Mo; N to 1 Mo": 1}, "bonds_to_the_slab_Å": {"H–Mo": "2.07", "N–Mo": "1.77 to 2.61"}, "to_the_nearest_other_copy_Å": "3.02 to 3.15", "mean_bader_charge_e": -0.73, "work_function_eV": 2.96, "largest_move_of_a_slab_atom_Å": 0.48, "structure_Å": "C 9.00 3.50 4.07; C 9.17 4.75 3.17; C 10.65 5.03 2.87; C 8.64 5.95 3.97; N 8.57 4.56 1.86; C 13.57 0.80 2.76; C 12.83 2.05 2.30; C 13.52 3.31 2.84; C 11.40 1.88 2.81; N 12.84 2.10 0.82; C 8.00 9.57 3.06; C 8.54 10.80 2.33; C 10.04 10.91 2.59; C 7.92 12.13 2.78; N 8.31 10.64 0.87; C 11.08 8.16 3.71; C 12.54 8.63 3.44; C 13.45 7.69 4.25; C 12.74 10.05 4.01; N 12.80 8.56 2.00; C 4.61 7.62 4.15; C 4.47 7.15 2.69; C 3.21 6.26 2.59; C 5.83 6.53 2.27; N 4.26 8.14 1.68; C 3.35 12.00 4.26; C 3.75 11.48 2.86; C 5.02 10.69 3.11; C 2.62 10.60 2.31; N 4.05 12.42 1.79; C 6.15 2.08 2.54; C 5.01 3.02 2.94; C 5.57 4.01 3.96; C 3.90 2.28 3.68; N 4.50 3.60 1.72"}}, {"copies": 8, "per_nm²": 4.9, "mean_of_all_copies_eV": {"rev-vdW-DF2": 2.94, "r²SCAN+rVV10": 3.16, "optB88-vdW": 2.76, "RPBE": 5.36}, "in_rev-vdW-DF2": {"copies_by_their_bonds": {"N to 1 Mo": 3, "N to 3 Mo": 2, "C to 1 Mo (×2); H to 1 Mo (×2); N to 2 Mo": 1, "C to 1 Mo; N to 1 Mo": 1, "C to 1 Mo; H to 1 Mo; N to 1 Mo": 1}, "bonds_to_the_slab_Å": {"C–Mo": "2.57 to 2.65", "H–Mo": "1.93 to 2.13", "N–Mo": "1.78 to 2.33"}, "to_the_nearest_other_copy_Å": "2.79 to 3.04", "mean_bader_charge_e": -0.72, "work_function_eV": 2.87, "largest_move_of_a_slab_atom_Å": 0.98, "structure_Å": "C 8.53 4.37 3.27; C 9.05 5.65 2.60; C 10.55 5.57 2.55; C 8.58 6.79 3.47; N 8.63 5.79 1.18; C 4.25 1.84 3.55; C 5.20 2.38 2.49; C 6.53 1.70 2.79; C 5.34 3.87 2.67; N 4.77 2.18 1.06; C 11.16 8.40 3.73; C 12.43 9.08 3.22; C 12.10 10.57 3.14; C 13.55 8.84 4.28; N 12.71 8.65 1.86; C 9.92 1.26 4.37; C 10.93 1.83 3.35; C 12.09 0.88 3.15; C 11.52 3.06 4.02; N 10.48 2.11 1.97; C 6.90 10.61 2.17; C 8.40 10.79 2.28; C 8.78 10.41 3.74; C 8.71 12.27 2.19; N 9.12 10.01 1.26; C 4.64 6.35 4.26; C 5.33 7.35 3.31; C 4.31 8.24 2.59; C 6.11 8.24 4.31; N 6.07 6.76 2.19; C 2.04 3.76 3.14; C 1.22 4.99 2.79; C 2.08 6.11 2.22; C 0.65 5.56 4.11; N 0.31 4.62 1.73; C 2.18 12.51 3.63; C 3.25 11.65 2.95; C 2.50 10.58 2.15; C 4.09 11.06 4.09; N 4.02 12.32 1.92"}}, {"copies": 9, "per_nm²": 5.6, "mean_of_all_copies_eV": {"rev-vdW-DF2": 3.59, "r²SCAN+rVV10": 3.78, "optB88-vdW": 3.4, "RPBE": 6.05}, "in_rev-vdW-DF2": {"copies_by_their_bonds": {"N to 1 Mo": 6, "C to 1 Mo (×4); H to 1 Mo (×2); N to 4 Mo": 1, "C to 1 Mo (×2); H to 1 Mo; N to 4 Mo": 1, "C to 1 Mo; N to 1 Mo": 1}, "bonds_to_the_slab_Å": {"C–Mo": "2.34 to 2.69", "H–Mo": "1.96 to 2.01", "N–Mo": "1.77 to 2.41"}, "to_the_nearest_other_copy_Å": "2.69 to 2.97", "mean_bader_charge_e": -0.74, "work_function_eV": 2.65, "largest_move_of_a_slab_atom_Å": 1.27, "structure_Å": "C 4.69 10.76 3.73; C 4.43 12.24 3.44; C 5.45 12.99 4.34; C 3.07 12.57 4.04; N 4.43 12.52 1.98; C 12.79 6.81 4.01; C 11.93 7.37 2.85; C 11.00 6.28 2.32; C 11.15 8.53 3.45; N 12.57 7.87 1.66; C 5.77 5.22 2.96; C 4.95 3.95 2.87; C 4.14 3.87 4.19; C 5.78 2.69 2.68; N 4.21 4.10 1.66; C 8.82 1.99 4.19; C 9.63 2.99 3.34; C 8.64 3.94 2.67; C 10.53 3.68 4.40; N 10.30 2.39 2.20; C 6.46 7.93 3.70; C 7.98 7.97 3.64; C 8.32 9.16 4.60; C 8.57 6.76 4.40; N 8.36 7.99 2.20; C 10.96 11.74 4.52; C 12.47 11.79 4.26; C 12.92 12.85 5.35; C 13.12 10.51 4.83; N 12.72 11.98 2.74; C 7.04 10.56 1.90; C 8.36 11.13 1.42; C 9.62 10.61 2.06; C 8.24 12.59 1.98; N 8.57 10.97 -0.05; C 0.64 4.02 2.27; C 0.78 2.52 2.10; C 0.26 1.96 3.39; C 2.22 2.06 2.05; N 0.16 2.01 0.83; C 3.54 7.73 4.14; C 3.15 8.01 2.66; C 2.50 6.69 2.16; C 2.25 9.26 2.67; N 4.18 8.29 1.69"}}], "denser_layers": "The search stopped once further copies bound over 3.5 eV more weakly than a lone one on PET-MAD. Beyond 6 in the cell further copies bind over 3.5 eV more weakly than a lone one in rev-vdW-DF2, so those rows are forced packings. A real layer may saturate well before that, or take up more by rebuilding the face further.", "whether_the_methods_agree_on_further_copies": {"margin_eV": 0.05, "on_each_member's_sign": {"agree": 7, "disagree": 0}, "on_each_pair's_order": {"agree": 18, "disagree": 1, "too_close_to_tell": 2}}, "doubts": ["Some of these results are doubtful; see the notes after them."], "notes_on_the_results": {"doubts": ["With 8, 9 in the cell, atoms of the slab move by up to 1.3 Å, which the listed structures don't show. So those energies include a lifting of atoms or a rebuilding of the face, which wasn't searched for itself. They can lie several eV a cell above the lowest, so no further copy's energy is listed between such a row and the next."]}, "run_times": ["a search for a fragment's layers with the learned potential PET-MAD (288 atoms): 9,968 s on 16 vCPUs (AMD EPYC).", "anneals by molecular dynamics, and relaxations with a learned potential, and not DFT, 9 runs (176 to 288 atoms): 118 to 168 s each on one shared H100.", "relaxations with a learned potential, and not DFT, 9 runs (176 to 288 atoms): 2 to 6 s each on one shared H100.", "rev-vdW-DF2 relaxation of a slab in our DFT code, 36 runs (162 to 288 atoms): 390 to 2,737 s each on 16 vCPUs (AMD EPYC, Intel Xeon).", "a run of our DFT code that needed more memory (176 atoms): 542 s on 16 vCPUs (AMD EPYC).", "rev-vdW-DF2 single point on a slab in our DFT code, with a search for lower electronic states (176 atoms): 587 s on 32 vCPUs (Intel Xeon).", "r²SCAN+rVV10 single point on a slab in our DFT code, with a search for lower electronic states, 10 runs (162 to 288 atoms): 314 to 1,037 s each on 16 vCPUs (AMD EPYC, Intel Xeon).", "optB88-vdW single point on a slab in our DFT code, with a search for lower electronic states, 10 runs (162 to 288 atoms): 121 to 489 s each on 16 vCPUs (AMD EPYC, Intel Xeon).", "RPBE single point on a slab in our DFT code, with a search for lower electronic states, 10 runs (162 to 288 atoms): 83 to 320 s each on 16 vCPUs (AMD EPYC, Intel Xeon).", "rev-vdW-DF2 single point on a slab in our DFT code, with a search for lower electronic states, 10 runs (162 to 288 atoms): 199 to 2,167 s each on 16 vCPUs (AMD EPYC, Intel Xeon)."]}